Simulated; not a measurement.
{"formula": "LiV3O8", "space_group": "P2_1/m", "property": "the optical frequencies, with the atoms that move in each", "method": {"name": "lattice dynamics at Γ, starting from the crystal as relaxed in r²SCAN+D4", "program": "our DFT code", "run_in": "r²SCAN+D4", "as_run": ["Our DFT code calculated the vibrations at Γ from displacements in r²SCAN+D4, for the relaxed crystal."], "in_general": "The harmonic frequencies at the zone centre of the primitive cell are calculated in the ground state's own method and magnetic order, for a metal or an insulator. They leave out the longitudinal shift, anharmonicity and the rest of the zone, so they can't show that a crystal is stable. Against 15 or more crystals' measurements, r²SCAN's and HSE06's highest frequency was typically 2 or 3% off, more if soft. Our DFT code gives the force constants, or VASP the forces on displaced atoms, from which our own scripts take them. The scripts impose the crystal's symmetry and the acoustic sum rule, and find the modes."}, "notes": ["Our DFT code calculated the vibrations at Γ from displacements in r²SCAN+D4, for the relaxed crystal."], "caution": "Some of these results are doubtful; see the notes after them.", "values": {"lowest_optical_vibration_at_Γ_in_cm⁻¹": -38, "highest_vibration_at_Γ_without_the_longitudinal_shift_in_cm⁻¹": 1067}, "structure": {"cell": {"a": 6.615, "b": 3.54, "c": 11.698, "beta": 104.54}, "sites": [["Li", "2e", 0.1851, 0.25, 0.1809], ["V", "2e", 0.6979, 0.25, 0.0383], ["V", "2e", 0.7303, 0.25, 0.3066], ["V", "2e", 0.8661, 0.25, 0.5806], ["O", "2e", 0.0544, 0.25, 0.4288], ["O", "2e", 0.1801, 0.25, 0.6759], ["O", "2e", 0.3919, 0.25, 0.9585], ["O", "2e", 0.5033, 0.25, 0.2182], ["O", "2e", 0.6656, 0.25, 0.4497], ["O", "2e", 0.7575, 0.25, 0.688], ["O", "2e", 0.825, 0.25, 0.9376], ["O", "2e", 0.8771, 0.25, 0.1734]], "relaxed_in": "r²SCAN+D4", "starting_structure": "a calculated one from the Materials Project"}, "notes_on_the_results": {"notes": ["Optical vibrations at Γ in cm⁻¹, each with the element that has the largest share of its kinetic energy: 38i (95% Li), 37i (94% Li), 71 (77% V), 78 (56% O), 82 (68% V), 87 (51% V), 107 (72% V), 121 (63% V), 146 (73% V), 151 (49% O), 155 (52% V), 178 (66% V), 191 (66% Li), 192 (63% Li), 199 (47% O), 218 (87% O), 219 (51% O), 219 (64% O), 226 (57% O), 236 (70% O), 245 (83% O), 247 (83% O), 251 (92% O), 254 (71% O), 264 (66% O), 265 (80% O), 271 (79% O), 274 (69% O), 275 (87% O), 285 (71% O), 289 (79% O), 291 (79% O), 315 (80% O), 319 (71% O), 320 (91% O), 320 (92% O), 323 (91% O), 327 (76% O), 345 (59% O), 376 (71% Li), 381 (58% O), 397 (77% O), 404 (46% O), 456 (85% O), 466 (90% O), 471 (94% O), 487 (89% O), 491 (89% O), 512 (95% O), 514 (84% O), 529 (84% O), 532 (84% O), 549 (99% O), 575 (76% O), 601 (69% O), 637 (98% O), 638 (65% O), 673 (99% O), 724 (87% O), 731 (81% O), 748 (97% O), 814 (75% O), 836 (83% O), 982 (75% O), 996 (76% O), 1010 (75% O), 1016 (75% O), 1053 (74% O), 1067 (74% O). In a polar crystal these are the transverse frequencies.", "The lowest frequency is too near zero to tell whether the crystal would distort, since for such a vibration a real one under 48 cm⁻¹ can't be told from an imaginary one.", "With an imaginary vibration, no element's frequency in step with its copies is given, nor the root mean square of all."], "on_the_method": {"caveats": ["The lowest frequency is too near zero to tell whether the crystal would distort, since for such a vibration a real one under 48 cm⁻¹ can't be told from an imaginary one."]}}, "run_times": {"this_calculation": ["Our DFT code, r²SCAN+D4 finite-difference Γ-point phonons with their ground state (24 atoms, 60 k-points): 6.1 min on 16 vCPUs (Intel Xeon)."]}}